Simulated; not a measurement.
{"film": "amorphous In–Ga–Zn oxide (In:Ga:Zn = 4:2:3)", "defect": "an oxygen vacancy", "method": "Plane-wave PAW DFT in VASP 6.6.1, with the potentials In_d, Ga_d_GW, Zn, O and H, at 450 eV, in a periodic amorphous cell of about 72 metal atoms, made self-consistent at the one k-point (¼, ¼, ¼). Each run begins with a rough one in PBEsol, which in a charged cell gives a BRMIX warning, as it starts from neutral atoms. Every run is a single point at a structure that r²SCAN relaxed in our DFT code, in a cell that a learned potential had quenched. A defect's structure is a minimum from a search about one site. It needn't be the lowest there, nor its charge the stable one. The cell has one defect for about 100 O, and a uniform background cancels any charge. Its O are matched to the perfect film's by the least movement, which also names any vacant site, and a distance from the defect is from the nearest of that site and its H. r²SCAN and LAK are meta-GGAs, and HSE06 is a screened hybrid. A quadrupole coupling, as NMR sees it, is C_Q = eQV_zz/h, where V_zz is the largest principal value in size of the electric field gradient at the nucleus, with the atoms at rest and no spin. η is that tensor's asymmetry, from 0 to 1, and near 1 the sign of C_Q means little. Q is 2.85783 for ²H, −25.58 for ¹⁷O, 772 for ¹¹⁵In, 107 for ⁷¹Ga and 122 for ⁶⁷Zn, in mb (Pyykkö, Mol. Phys. 116, 1328, 2018), the last good to 8%. The cores are frozen, so their polarisation is left out. The atoms described are any H, any hydroxyl's O, the nearest metal to any H on metal and, where electrons are trapped, the nearby metal or pair of metals whose spheres gain most s electrons in r²SCAN. Beside an H, those must also match the metals that hold the electrons in our DFT code. If that leaves no O or no metal, the most changed one is added, which is that within 4 Å whose 1s level the defect moves most, up or down. In, Ga and Zn count as bonded to O within 2.65, 2.35 and 2.5 Å, and to H within 2.45, 2.2 and 2.25, and H to O within 1.3.", "film's_making": "The film is modelled by 6 cubic, periodic and stoichiometric cells of 168 atoms, with no surface and no hydrogen of their own. A learned potential cooled each from a melt, at 10 K/ps from 1,900 to 700 K, at no pressure. 2 more of this film's cells were dropped for beginning to crystallise. r²SCAN relaxed the cells to zero pressure, though a cube keeps a shear stress of about 1 GPa, and aged them: it put a vacancy (neutral, and +2) or a proton at each O, or a hydride beside each metal atom, relaxed, undid that and relaxed again, and kept any form that was over 0.04 eV lower with no O–O or metal–metal bond. A wider search can still find lower ones. A sputtered or ALD film isn't made so, and its structure may differ.", "known_errors": "Against PySCF's r²SCAN with all electrons in 11 small molecules, the gradients at In, Ga and Zn were on average 10 to 12% too small with the usual potentials, and 2 to 4% with semicore ones, which free the next s and p shells. With either they were about 4% too small at O, and 3% too large at H. In four cells of amorphous InGaZnO₄, semicore potentials raised In's by 10%, Ga's by 9% and Zn's by 4%. No value here is corrected for that. In five defects' cells with the usual potentials, a cutoff of 600 eV or four k-points moved an element's in r²SCAN by under 1% on average. No larger cell was tried, and no second code has repeated a film.", "lab_check": "Against seven measured couplings of Zn, Ga and O in crystalline oxides and hydroxides, r²SCAN's median miss was 20%, which misses our bar of 15%, LAK's 20% and HSE06's 18%. r²SCAN's were 20 to 26% too small at three Ga, 43% at the one Zn, and up to 17% too large at three O. With semicore potentials, which we tried afterwards, its median miss was 18%. We found none at In or H, or in a film.", "series": "Quadrupole couplings: oxygen vacancies in amorphous In–Ga–Zn oxide (In:Ga:Zn = 4:2:3)", "cell": {"name": "cell 2, site 73", "atoms_with_no_defect": "In32 Ga16 Zn24 O96", "side_Å": 12.93, "film's_density_g/cm³": 6.04}, "charge": "+2", "metals_about_the_vacant_site_in_the_perfect_film": "In2Zn2", "atoms_within_4_Å_of_the_defect_or_described_below,_by_their_numbers_in_this_cell,_xyz_in_Å": "the vacant site: 0.00 0.00 0.00; Zn 64: -1.85 -1.36 -0.08; In 21: 0.28 1.22 -2.12; Zn 65: -0.01 -0.09 2.61; O 92: -1.58 -0.95 1.86; O 83: -2.74 0.38 -0.38; O 72: -0.85 -1.94 -1.89; O 144: 1.74 -0.60 2.20; O 85: 1.54 2.40 -0.57; In 6: 2.69 -1.39 0.57; O 165: 1.78 -0.14 -2.65; O 105: -1.39 2.49 -1.67; In 5: -2.40 2.32 0.21; O 111: 1.75 -2.96 -0.40; Ga 36: 0.37 -3.31 -1.55; O 89: 3.65 0.02 -0.46; O 84: -1.07 0.53 -3.51; O 87: -0.74 -3.63 0.19; O 166: -1.27 3.41 1.43; Ga 41: 2.22 3.08 1.09", "nuclei": [{"nucleus": "¹⁷O of atom 92", "is": "the most changed O within 4 Å", "neighbours_(and_how_many_O_each_metal_has)": "Ga at 1.93 Å (4 O), Zn at 1.94 Å (3 O), Zn at 2.00 Å (4 O), Zn at 2.16 Å (4 O)", "from_the_defect_Å": 2.61, "in_the_perfect_film": "Ga at 1.89 Å (4 O), Zn at 1.98 Å (4 O), Zn at 2.01 Å (4 O), Zn at 2.03 Å (5 O)", "moved_from_there_Å": 0.16, "in_the_perfect_film_in_r²SCAN": {"C_Q_MHz": -1.79, "η": 0.48}, "C_Q_MHz": {"r²SCAN": 1.98, "LAK": 1.86, "HSE06": 2.06}, "η": {"r²SCAN": 0.52, "LAK": 0.59, "HSE06": 0.54}}, {"nucleus": "⁶⁷Zn of atom 64", "is": "the most changed metal within 4 Å", "neighbours": "O at 1.97, 1.98, 2.00 and 2.16 Å; nearest metal Zn at 2.83 Å", "from_the_defect_Å": 2.3, "in_the_perfect_film": "O at 1.99, 2.02, 2.03, 2.09 and 2.37 Å; nearest metal Zn at 2.92 Å", "moved_from_there_Å": 0.23, "in_the_perfect_film_in_r²SCAN": {"C_Q_MHz": -13.1, "η": 0.1}, "C_Q_MHz": {"r²SCAN": -12.2, "LAK": -12.3, "HSE06": -12.6}, "η": {"r²SCAN": 0.9, "LAK": 0.93, "HSE06": 0.87}}], "other_atoms_within_4_Å": {"columns": "the atom (and its neighbours), its distance from the defect in Å, C_Q in MHz in the perfect film in r²SCAN, the same here in r²SCAN, LAK and HSE06, and η here in r²SCAN", "rows": ["In 21 (5 O, was 6 O) 2.46 -149 322 315 346 0.32", "Zn 65 (3 O, was 4 O) 2.61 32.1 55.0 56.1 55.5 0.19", "O 83 (In2Zn) 2.79 5.99 6.12 5.83 6.31 0.19", "O 72 (Ga2Zn2) 2.84 -3.03 3.26 3.07 3.38 0.31", "O 144 (In2Zn2) 2.87 2.60 4.00 3.72 4.20 0.70", "O 85 (InGa2) 2.91 5.76 6.62 6.30 6.82 0.39", "In 6 (4 O, was 5 O) 3.08 207 360 356 379 0.55", "O 165 (InGaZn, was In2GaZn) 3.19 3.77 5.56 5.10 5.81 0.57", "O 105 (In2Zn2) 3.30 0.74 -1.30 -1.37 -1.32 0.55", "In 5 (4 O) 3.34 -356 -337 -333 -362 0.65", "O 111 (In3Ga) 3.47 2.78 -3.16 -2.94 -3.32 0.40", "Ga 36 (5 O) 3.67 13.4 15.5 15.8 15.9 0.39", "O 89 (InGaZn) 3.68 4.90 4.90 4.53 5.13 0.80", "O 84 (InGaZn) 3.70 4.23 4.20 3.88 4.38 0.29", "O 87 (In2Ga) 3.71 4.20 -3.24 -3.00 -3.47 0.95", "O 166 (InZn2) 3.91 4.95 4.93 4.44 5.19 0.35", "Ga 41 (4 O) 3.95 18.4 18.6 18.5 19.2 0.59"]}, "run_times": ["r²SCAN ground state, with core levels and field gradients, in VASP, 2 runs (167 to 168 atoms): 508 to 761 s each on 16 vCPUs (AMD EPYC, Intel Xeon).", "LAK ground state, with core levels and field gradients, in VASP (167 atoms): 620 s on 16 vCPUs (AMD EPYC).", "HSE06 ground state, with core levels and field gradients, in VASP (167 atoms): 2,271 s on 16 vCPUs (Intel Xeon)."]}